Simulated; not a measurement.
{"formula": "Ti3CuAl3Ge2", "space_group": "P-62m", "property": "plasma frequency and Fermi velocity", "method": {"name": "r²SCAN", "program": "The DFT code and BoltzTraP2 26.3.1", "known_error": "In our tests on 28 metals, its plasma frequencies missed the measured ones by 13% in the median and were mostly too high, most of all in the magnets Fe and FeSn, at 1.7 and 2.6 times the measured."}, "notes": ["BoltzTraP2 interpolated the bands from 836 irreducible k-points. The sums over the Fermi surface are at 300 K, without spin–orbit coupling. The plasma frequency is Drude's, unscreened. All electrons are taken to have one mean free path λ, which isn't calculated. Correlations that make electrons heavier are left out."], "structure": {"cell": {"a": 6.608, "c": 3.613}, "sites": [["Ti", "3f", 0.3922, 0, 0], ["Cu", "1a", 0, 0, 0], ["Al", "3g", 0.7522, 0, 0.5], ["Ge", "2d", "1/3", "2/3", 0.5]], "relaxed_in": "r²SCAN", "starting_structure": "a calculated one from the Alexandria database"}, "values": {"plasma_frequency_eV": 1.11, "rms_fermi_velocity_1e5_m_per_s": 1.51, "resistivity_times_mean_free_path_1e-16_ohm_m2": 70.1, "lowest_plasma_frequency_eV": 1.08, "highest_plasma_frequency_eV": 1.12, "resistivity_times_mean_free_path_along_best_axis_1e-16_ohm_m2": 69.1, "resistivity_times_mean_free_path_along_worst_axis_1e-16_ohm_m2": 72.2}, "ground_state": {"method": "r²SCAN", "program": "dft", "energy_above_hull_meV_per_atom": 62, "magnetic_order": "none"}, "notes_on_the_results": {"notes": ["The plasma frequency is 1.12 eV in the ab plane and 1.08 along c, with a root mean square of 1.11. On their own k-mesh, these sums have 0.31 states per eV and atom at the Fermi level.", "The resistivity times λ is 69.1 × 10⁻¹⁶ Ω m² in the ab plane and 72.2 along c, with a harmonic mean of 70.1."]}, "run_times": {"this_property": ["r²SCAN single point with band energies, 2 runs (9 atoms, 396 k-points): 15 s (bands at 56 k-points) and 21 s (bands at 140 k-points) on 4 vCPUs (AMD EPYC).", "r²SCAN single point with band energies, 5 runs (9 atoms, 396 k-points): from 8 s (bands at 320 k-points) to 18 s (bands at 836 k-points) on 16 vCPUs (AMD EPYC), summing to 63 s.", "BoltzTraP2, band interpolation and Boltzmann transport, 4 runs (9 atoms, 7 bands): from 3 s (56 irreducible k-points) to 11 s (836 irreducible k-points) on 4 vCPUs (AMD EPYC), summing to 23 s.", "Together these used 21 vCPU-minutes."]}}